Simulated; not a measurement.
{"formula": "La3ScMg", "space_group": "C2/m", "property": "electric field gradients and quadrupole couplings", "method": {"name": "r²SCAN", "program": "dft", "known_error": "In our tests on 74 crystals, none a known magnet or with a U, 83 quadrupole couplings lay typically 10% from the measured ones, but small ones can be far off, and in four salts with nearly degenerate d orbitals Fe's Mössbauer splittings were mostly 1.6 to 3 times too large."}, "notes": ["The gradients are for atoms at rest. Vzz is the tensor's principal value of largest size. A coupling is the size of eQVzz/h, for the isotope's tabulated quadrupole moment Q (Stone, IAEA, INDC(NDS)-0833, 2021). A site's number counts its element's sites in the structure's order.", "At La1, La2, La3 and Mg, a coarser mesh of k-points may change the gradient by up to a quarter, or by 0.04 × 10²¹ V/m² where it is small.", "The gradients are those of the magnetic state, whose order, uneven filling of the orbitals or slight distortion can give a site a gradient or an asymmetry that the structure's symmetry forbids. Where it makes a site's atoms differ, the largest is given. An NQR line leaves out the hyperfine field of that order, which would split it."], "caution": "Some of these results are doubtful; see the notes after them.", "values": {"sites": {"La1": {"Vzz_1e21_V_per_m2": -6.61, "asymmetry": 0.47, "isotope": "139La", "quadrupole_coupling_size_MHz": 32.9, "highest_NQR_line_MHz": 6.89}, "La2": {"Vzz_1e21_V_per_m2": -11.2, "asymmetry": 0.27, "isotope": "139La", "quadrupole_coupling_size_MHz": 55.9, "highest_NQR_line_MHz": 11.9}, "La3": {"Vzz_1e21_V_per_m2": -5.82, "asymmetry": 0.74, "isotope": "139La", "quadrupole_coupling_size_MHz": 29.0, "highest_NQR_line_MHz": 5.84}, "Sc": {"Vzz_1e21_V_per_m2": 1.51, "asymmetry": 0.96, "Vzz_axis": "at 80° to its shortest bond (to Mg)", "isotope": "45Sc", "quadrupole_coupling_size_MHz": 8.04, "highest_NQR_line_MHz": 1.55}, "Mg": {"Vzz_1e21_V_per_m2": 0.73, "asymmetry": 0.35, "isotope": "25Mg", "quadrupole_coupling_size_MHz": 3.5, "highest_NQR_line_MHz": 1.03}}}, "structure": {"cell": {"a": 24.389, "b": 3.626, "c": 7.267, "beta": 98.92}, "sites": [["La", "4i", 0.0057, 0, 0.2714], ["La", "4i", 0.2025, 0, 0.3399], ["La", "4i", 0.4016, 0, 0.9516], ["Sc", "4i", 0.2018, 0, 0.8614], ["Mg", "4i", 0.3918, 0, 0.428]], "relaxed_in": "r²SCAN", "starting_structure": "a calculated one from the Alexandria database"}, "ground_state": {"method": "r²SCAN", "program": "dft", "energy_above_hull_meV_per_atom": 100, "magnetic_order": "ferromagnetic", "kind_of_order_is_decided_in_this_method": false}, "notes_on_the_results": {"notes": ["Where the asymmetry is near 1, Vzz's sign and axis say little.", "The remaining notes are on the crystal's structure and ground state.", "Started from a learned potential's guess instead, DFT relaxes the crystal into another form, with space group C2/m and 32.25 Å³ per atom, which is 38 meV per atom lower, and which the energy above the hull doesn't count.", "The magnetic order is undecided, since the lowest states are too close to rank with confidence. DFT often gives a metal weak moments that the real one lacks, so this one's may not be real."]}, "run_times": {"this_property": ["r²SCAN single point with electric field gradients, with its SCF unconverged, 2 runs (10 atoms, 1,500 k-points, spin-polarised): 11 to 19 min each on 16 vCPUs (AMD EPYC).", "r²SCAN single point with electric field gradients (10 atoms, 1,500 k-points, spin-polarised): 28 min on 32 vCPUs (Intel Xeon).", "r²SCAN single point with electric field gradients (10 atoms, 648 k-points, spin-polarised): 14 min on 16 vCPUs (AMD EPYC).", "Together these used 27 vCPU-hours."]}}